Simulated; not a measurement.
{"formula": "Mg6RuO8", "space_group": "Fm-3m", "property": "a calculation that gave no result", "of": {"calculation": "magnetocrystalline anisotropy", "settings": {"functional": "r2SCAN", "self-consistent": false}}, "method": {"name": "magnetocrystalline anisotropy, for the crystal as relaxed in r²SCAN", "program": "dft"}, "notes": ["The remaining notes are on the crystal's structure and ground state.", "r²SCAN can choose the wrong magnetic order, or give one to a crystal that really has none."], "caution": "The crystal's structure or ground state is in some doubt; see the notes after the results.", "structure": {"cell": {"a": 8.447}, "sites": [["Mg", "24d", 0, 0.25, 0.25], ["Ru", "4a", 0, 0, 0], ["O", "8c", 0.25, 0.25, 0.25], ["O", "24e", 0.2369, 0, 0]], "relaxed_in": "r²SCAN", "starting_structure": "a calculated one, made by putting other elements into a structure from the Materials Project or the Crystallography Open Database and relaxing it with the learned potential PET-OMat"}, "ground_state": {"method": "r²SCAN", "program": "dft", "energy_above_hull_meV_per_atom": 38, "magnetic_order": "antiferromagnetic"}, "notes_on_the_results": {"notes": ["The anisotropy is not settled, since the spins' response to spin–orbit coupling could not be solved in second variation. Self-consistent runs, which don't need that response, weren't made.", "The remaining notes are on the crystal's structure and ground state.", "In its magnetic order, a distortion strains the crystal by up to 0.7% and shifts atoms by up to 0.03 Å, which is averaged out in the structure that is given.", "Without a U, the gap in r²SCAN of a compound with moments on an open d shell can be several times too narrow.", "The ground state leaves out spin–orbit coupling, which is strong on Ru, and can change or remove the moments, and with them the order and any gap."]}, "run_times": {"this_calculation": ["r²SCAN single point with force-theorem magnetic anisotropy, stopped by an error (30 atoms, 64 k-points, spin-polarised): 35 s on 16 vCPUs (AMD EPYC).", "r²SCAN single point (30 atoms, 64 k-points, spin-polarised): 93 s on 4 vCPUs (Intel Xeon).", "pymatgen, Ewald sums of magnetic dipoles: 2 s on 4 vCPUs (Intel Xeon).", "Together these used 16 vCPU-minutes."]}}